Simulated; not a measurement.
{"formula": "VCoNi2", "space_group": "Amm2", "property": "plasma frequency and Fermi velocity", "method": {"name": "r²SCAN", "program": "The DFT code and BoltzTraP2 26.3.1", "known_error": "In our tests on 28 metals, its plasma frequencies missed the measured ones by 13% in the median and were mostly too high, most of all in the magnets Fe and FeSn, at 1.7 and 2.6 times the measured."}, "notes": ["BoltzTraP2 interpolated the bands from 1368 irreducible k-points. The sums over the Fermi surface are at 300 K, without spin–orbit coupling. The plasma frequency is Drude's, unscreened. All electrons are taken to have one mean free path λ, which isn't calculated. Correlations that make electrons heavier are left out.", "These are the figures of the magnetic order that is given, and can change much with that order.", "The remaining notes are on the crystal's structure and ground state.", "r²SCAN puts the magnetic metals Cr, Fe and Co too low in energy beside many of their compounds, so one that has been made can seem unstable, most of all where that element is among its competing phases.", "r²SCAN can give a metal moments that are too large, or that the real one lacks, and can choose the wrong order."], "values": {"plasma_frequency_eV": 1.94, "rms_fermi_velocity_1e5_m_per_s": 1.5, "resistivity_times_mean_free_path_1e-16_ohm_m2": 21.6, "lowest_plasma_frequency_eV": 1.63, "highest_plasma_frequency_eV": 2.17, "resistivity_times_mean_free_path_along_best_axis_1e-16_ohm_m2": 17.7, "resistivity_times_mean_free_path_along_worst_axis_1e-16_ohm_m2": 27.8}, "structure": {"cell": {"a": 4.06, "b": 4.999, "c": 8.59}, "sites": [["V", "2a", 0, 0, 0], ["V", "2b", 0.5, 0, 0.3282], ["Co", "4d", 0, 0.2461, 0.7471], ["Ni", "2a", 0, 0, 0.4997], ["Ni", "2b", 0.5, 0, 0.8295], ["Ni", "4e", 0.5, 0.247, 0.581]], "relaxed_in": "r²SCAN", "starting_structure": "a guess, made by putting other elements into another crystal's structure, and relaxing or resizing it with learned potentials"}, "ground_state": {"method": "r²SCAN", "program": "dft", "energy_above_hull_meV_per_atom": 23, "magnetic_order": "antiferromagnetic"}, "notes_on_the_results": {"notes": ["The plasma frequency is 2.17 eV along b, 1.97 along a and 1.63 along c, with a root mean square of 1.94. On their own k-mesh, these sums have 0.70 states per eV and atom at the Fermi level.", "The resistivity times λ is 17.7 × 10⁻¹⁶ Ω m² along b, 21.4 along a and 27.8 along c, with a harmonic mean of 21.6."]}, "run_times": {"this_property": ["r²SCAN single point with band energies, 15 runs (16 atoms, 480 k-points, spin-polarised): from 49 s (bands at 160 k-points) to 1.7 min (bands at 274 k-points) on 16 vCPUs (AMD EPYC), summing to 18 min.", "BoltzTraP2, band interpolation and Boltzmann transport, 4 runs (16 atoms): from 8 s (22 bands, 90 irreducible k-points) to 27 s (24 bands, 1,368 irreducible k-points) on 4 vCPUs (AMD EPYC), summing to 60 s.", "Together these used 4.9 vCPU-hours."]}}